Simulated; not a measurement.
{"formula": "GaP", "space_group": "F-43m", "property": "sound speeds, the Debye temperature, and rough estimates of the thermal conductivity", "method": {"name": "Christoffel's equation for sound, starting from the crystal as relaxed in LDA", "program": "dft", "run_in": "LDA", "by_quantity": ["Debye temperature, longitudinal speed of sound, transverse speed of sound: LDA, from the elastic constants"], "in_general": "The elastic constants, from strained cells in the ground state's own method, give the speeds and the Debye temperature. Cahill's model gives the conductivity of a glass, and Slack's formula a rough one for the crystal, with no scattering calculated and the anharmonicity guessed from Poisson's ratio. In our test on 51 measured crystals, with r²SCAN's elastic constants, Slack's was typically off by a factor of 2.6, either way. The ground state's own program gives the stresses. Our own scripts fit the elastic constants to them, and apply the published formulas."}, "values": {"longitudinal_sound_speed_of_a_polycrystal_in_km/s": 6.21, "shear_sound_speed_of_a_polycrystal_in_km/s": 3.62, "Debye_mean_of_the_sound_speeds_in_km/s": 3.99, "highest_sound_speed_in_any_direction_in_km/s": 6.58, "lowest_sound_speed_in_any_direction_in_km/s": 3.03, "acoustic_impedance_of_a_polycrystal_in_MRayl": 26.5, "Debye_temperature_from_the_elastic_constants_in_K": 441, "least_lattice_thermal_conductivity_at_300_K_by_Cahill's_model_in_W/(m_K)": 0.9, "lattice_thermal_conductivity_at_300_K_by_Slack's_formula_in_W/(m_K)": 36.6}, "structure": {"cell": {"a": 5.391}, "sites": [["Ga", "4a", 0, 0, 0], ["P", "4c", 0.25, 0.25, 0.25]], "relaxed_in": "LDA", "starting_structure": "a measured one from the Crystallography Open Database"}, "notes_on_the_results": {"notes": ["Sound, from the elastic constants by the DFT code's LDA: in a polycrystal 6.21 km/s lengthwise and 3.62 in shear, from a bulk modulus of 90.0 GPa, a shear modulus of 56.0 GPa and a density of 4.27 g/cm³. Its acoustic impedance is 26.5 MRayl.", "The three waves' speeds in km/s are 5.77, 4.08 and 4.08 along a. Over all directions they range from 3.03 to 6.58.", "Debye temperature: 441 K, from a mean speed of 3.99 km/s, which is over the single crystal's directions and weights the slowest waves most.", "Cahill's model gives 0.90 W/(m K) at 300 K for the conductivity that its lattice would have as a glass, which is roughly the least that it could have.", "Slack's formula gives 37 W/(m K) at 300 K, for 2 atoms in the primitive cell and a Grüneisen parameter of 1.46, which is only guessed from Poisson's ratio, 0.24. No scattering of phonons was calculated."]}, "run_times": {"this_calculation": ["LDA relaxation in a fixed cell for the elastic constants, 2 runs (2 atoms, 432 k-points, 3 steps): 3 s each on 4 vCPUs (Intel Xeon)."]}}